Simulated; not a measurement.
{"formula": "Nd2MgPtO6", "space_group": "P2_1/c", "property": "electric field gradients and quadrupole couplings", "method": {"name": "r²SCAN", "program": "our DFT code", "known_error": "In our tests on 74 crystals, 83 quadrupole couplings of various elements lay typically 10% from the measured ones, and within 25% four times in five, though small ones can be far off."}, "notes": ["The gradients are for atoms at rest. Vzz is the tensor's principal value of largest size. A coupling is the size of eQVzz/h, for the isotope's tabulated quadrupole moment Q (Stone, IAEA, INDC(NDS)-0833, 2021). A site's number counts its element's sites in the structure's order.", "Spin–orbit coupling is left out, which can move the gradients at and beside Pt. In our tests it moved some heavy elements' by next to nothing, and Bi's in Bi₂Se₃ by over half.", "Any hyperfine field from the 4f moments of Nd is left out.", "The remaining notes are on the crystal's structure and ground state.", "Nd is calculated as trivalent, with its 4f electrons held in the core, so their moment and levels are left out. Its PAW file is pslibrary's, regenerated with an added f projector that was set by agreement with VASP.", "The gap in r²SCAN is usually too narrow, but the 4f levels that are left out, above all Pr's and Tb's, can really lie inside a wide gap, and make the real one narrower still.", "With spin–orbit coupling a gap in r²SCAN is usually too narrow, so it needn't be nearer the real one than the gap without.", "The ground state's values with spin–orbit coupling are our DFT code's without it, plus the changes that VASP finds in r²SCAN, since our DFT code can't add it with our PAW files that hold 4f electrons in the core."], "caution": "The crystal's structure or ground state is in some doubt; see the notes after the results.", "values": {"sites": {"Nd": {"Vzz_1e21_V_per_m2": null}, "Mg": {"Vzz_1e21_V_per_m2": -0.3, "asymmetry": 0.65, "Vzz_axis": "towards a neighbouring O", "isotope": "25Mg", "quadrupole_coupling_size_MHz": 1.44, "highest_NQR_line_MHz": 0.404}, "Pt": {"Vzz_1e21_V_per_m2": null}, "O1": {"Vzz_1e21_V_per_m2": 11.0, "asymmetry": 0.1, "isotope": "17O", "quadrupole_coupling_size_MHz": 6.8, "highest_NQR_line_MHz": 2.04}, "O2": {"Vzz_1e21_V_per_m2": 11.0, "asymmetry": 0.2, "isotope": "17O", "quadrupole_coupling_size_MHz": 6.78, "highest_NQR_line_MHz": 2.02}, "O3": {"Vzz_1e21_V_per_m2": 11.1, "asymmetry": 0.23, "isotope": "17O", "quadrupole_coupling_size_MHz": 6.89, "highest_NQR_line_MHz": 2.05}}}, "structure": {"cell": {"a": 5.471, "b": 5.693, "c": 9.537, "beta": 124.86}, "sites": [["Nd", "4e", 0.265, 0.0596, 0.7496], ["Mg", "2a", 0, 0, 0], ["Pt", "2d", 0.5, 0, 0.5], ["O", "4e", 0.1575, 0.0272, 0.2517], ["O", "4e", 0.2522, 0.7019, 0.0491], ["O", "4e", 0.3524, 0.2062, 0.0498]], "relaxed_in": "r²SCAN", "starting_structure": "a calculated one from the Materials Project"}, "ground_state": {"method": "r²SCAN", "program": "our DFT code", "energy_above_hull_meV_per_atom": 0, "magnetic_order_without_4f_moments": "none"}, "notes_on_the_results": {"notes": ["In 10²¹ V/m², Vzz comes out as −11.6 (asymmetry 0.10) at Nd. That isn't given as a value, since the 4f electrons are frozen as a round shell, which leaves out their own gradient.", "In 10²¹ V/m², Vzz comes out as −2.12 (asymmetry 0.68) at Pt. That isn't given as a value, since it's what is left of large parts that cancel, on which our codes have disagreed.", "The remaining notes are on the crystal's structure and ground state.", "The ground state's band edges weren't searched for again with spin–orbit coupling, so its gap with that may be too wide."]}, "run_times": {"this_property": ["Our DFT code, r²SCAN single point with electric field gradients (20 atoms, 150 k-points): 10 s on 16 vCPUs (Intel Xeon)."]}}